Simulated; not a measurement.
{"formula": "Na3Mg2CoO6", "space_group": "C2/m", "property": "effective masses", "method": {"name": "r²SCAN+U without spin–orbit coupling or phonons, as the bare bands' conductivity masses, averaged over each edge's carriers at 300 K", "program": "The DFT code and BoltzTraP2 26.3.1"}, "notes": ["A carrier's mass is the harmonic mean over directions.", "The distance to the next band is the least at one k-point, among the states within 0.1 eV of the edge.", "The masses are averaged over magnetic domains.", "The moments are held in their order, which a real crystal may have lost at 300 K. Another order, even of nearly the same energy, can halve or double a heavy mass.", "Values are capped at 50 mₑ. A heavier mass is only rough, and the interpolation's noise can make it far too light.", "These masses can depend strongly on the U, and with the same U two codes differed by a quarter in one of our tests. Real carriers in such a crystal may hop as small polarons, which are left out.", "The remaining notes are on the crystal's structure and ground state.", "In our tests on oxides, the gap in r²SCAN with a U missed measured ones by 0.5 eV on average, and was about as often too wide as too narrow.", "r²SCAN+U can choose the wrong magnetic order, or give one to a crystal that really has none."], "caution": "Some of these results are doubtful; see the notes after them.", "values": {"electron_mass_mₑ": 4.4, "electron_masses_by_direction_mₑ": {"along b": 2.4, "along a": 4.2, "normal to the ab plane": "over 50"}, "electron_density_of_states_mass_mₑ": 5.1, "effective_density_of_conduction_states_at_300_K_per_cm3": 2.9e+20, "distance_to_the_next_conduction_band_of_its_spin_eV": 0.29, "hole_mass_mₑ": 5.3, "hole_masses_by_direction_mₑ": {"along b": 3.8, "at 2° from a": 4.2, "at 2° from the normal to the ab plane": 14}, "hole_density_of_states_mass_mₑ": 8.7, "effective_density_of_valence_states_at_300_K_per_cm3": 6.4e+20, "distance_to_the_next_valence_band_of_its_spin_eV": 0.0}, "structure": {"cell": {"a": 5.155, "b": 8.973, "c": 5.571, "beta": 108.13}, "sites": [["Na", "2a", 0, 0, 0], ["Na", "4g", 0, 0.3323, 0], ["Mg", "4h", 0, 0.1674, 0.5], ["Co", "2d", 0, 0.5, 0.5], ["O", "4i", 0.2629, 0, 0.6952], ["O", "8j", 0.2209, 0.3458, 0.7005]], "relaxed_in": "r²SCAN+U (U = 2.3 eV on Co)", "starting_structure": "a calculated one from the Alexandria database"}, "ground_state": {"method": "r²SCAN+U", "program": "dft", "energy_above_hull_meV_per_atom": 37, "magnetic_order": "antiferromagnetic"}, "notes_on_the_results": {"notes": ["Electrons: 2.39 mₑ along b, 4.18 along a and 55 normal to the ab plane, with a harmonic mean of 4.44. Their density-of-states mass, with all bands and valleys, is 5.06 mₑ. At the edge's own wavevector, the next band of its spin lies 0.35 eV higher. Among the states within 0.1 eV of the edge, that vertical distance falls to about 0.29 eV.", "The gap of these bands, 1.07 eV, is well under HSE06's, 2.13, but HSE06 can overstate the gaps of such compounds, so either may be the nearer.", "The magnetic cell is twice as large as the crystal's primitive cell. That folds the bands, so the next band can be the same one, brought from another wavevector.", "A check of the slopes at some points suggests that the interpolation makes the holes about 11% too heavy."], "on_the_method": {"known_error": "We have no test on magnets or on bands as narrow as its electrons' and holes', whose masses depend strongly on the functional and the U, and whose real carriers often hop as small polarons."}}, "run_times": {"this_property": ["r²SCAN+U single point with band energies, 5 runs (24 atoms, 168 k-points, spin-polarised): from 52 s (bands at 114 k-points) to 98 s (bands at 320 k-points) on 16 vCPUs (Intel Xeon), summing to 5.9 min.", "BoltzTraP2, band interpolation and Boltzmann transport (24 atoms, 22 bands, 642 irreducible k-points): 13 s on 4 vCPUs (AMD EPYC).", "Together these used 96 vCPU-minutes."]}}